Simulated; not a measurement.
{"formula": "Mg12Ga6Sn", "space_group": "R-3", "property": "optical response and colour of a metal", "method": {"name": "r²SCAN", "program": "dft", "known_error": "In our tests on 21 metals, its reflectance near 633 nm missed the measured one by 4 percentage points in the median, but by 19 to 28 in copper, TiN and AuAl₂, and in an earlier test by 38 in VN."}, "notes": ["The spectrum is that of independent particles, without local fields or spin–orbit coupling. The free electrons' damping isn't calculated, but taken as 0.1 eV. The transitions between bands are smeared by 0.1 eV, and their lifetimes, which would smooth peaks and dips, are left out.", "A reflectance is a flat surface's at normal incidence, and the colour is that of its mirror reflection in daylight. They and ε are means over polarisations. The film is free-standing and has that mean ε, and the sunlight is AM1.5G. The sphere is far smaller than the wavelength, and a value for a range is a mean over photon energy.", "The lowest plasmon is taken as the first energy at which ε₁ rises through zero with an ε₂ under 2, or under 5 if that zero is sharp. The strongest peak of energy loss can lie far higher. Over 8 eV ε₁ often grazes zero, so the plasmon can be many eV wide, and another zero could have counted. Its energy hasn't been tested against measurement."], "structure": {"cell": {"a": 13.224, "c": 7.549}, "sites": [["Mg", "18f", 0.0031, 0.1384, 0.661], ["Mg", "18f", 0.0626, 0.5643, 0.6713], ["Ga", "18f", 0.0233, 0.274, 0.3332], ["Sn", "3a", 0, 0, 0]], "relaxed_in": "r²SCAN", "starting_structure": "a calculated one from the Alexandria database"}, "values": {"unscreened_plasma_energy_of_free_electrons_eV": 5.07, "polarisation_of_plasmon_and_onset": "none, as they are those of the mean ε", "lowest_plasmon_eV": 12.64, "interband_onset_eV": null, "reflectance_percent": {"450 nm": 84, "550 nm": 83, "633 nm": 83, "650 nm": 83}, "permittivity_at_633_nm": {"ε1": -35, "ε2": 26}, "interband_ε2": {"0.5 eV": 193, "0.75 eV": 115, "1 eV": 79, "1.25 eV": 60, "1.5 eV": 50, "2 eV": 24, "3 eV": 7.5, "5 eV": 1.6}, "plasmonic_quality_−ε1/ε2_at_633_nm": 1.3, "colour_CIELAB": {"L*": 93, "a*": 0, "b*": 0, "C*": 0}, "sunlight_absorbed_by_an_opaque_piece_percent": 17, "daylight_through_a_10_nm_film_percent": 13, "width_of_hyperbolic_range_eV": 0.0, "absorption_of_a_small_sphere_in_water_um2_per_um3": {"400 to 700 nm": 5.9, "700 to 1350 nm": 1.7}, "mean_interband_ε2_from_800_to_2500_nm": 91}, "ground_state": {"method": "r²SCAN", "program": "dft", "energy_above_hull_meV_per_atom": 93, "magnetic_order": "none"}, "notes_on_the_results": {"notes": ["The free electrons' plasma energy is 5.07 eV (5.0 across c and 5.1 along c). With the transitions between bands, the lowest plasmon lies at 12.64 eV, where the mean ε₁ rises through zero and ε₂, with the free electrons' part, is 0.09.", "The mean ε₂ of the transitions between bands is already over 1 at 0.3 eV, the lowest energy that is looked at, so no onset is given. A clear window, in which it stays under 1 just above the plasmon, is looked for only where the plasmon lies under 5 eV.", "At 633 nm, depending on the polarisation, it reflects 82% across c and 85% along c, a contrast of 3 points.", "The absorption of a small sphere of it in water has no strong, clear peak between 0.5 and 5 eV, but rises to 94 μm² per μm³ by 5 eV. The sphere's plasmon needs ε₁ near −3.5 and a small ε₂."]}, "run_times": {"this_property": ["r²SCAN single point with independent-particle optics (19 atoms, 175 k-points, 217 bands, k·p interpolation between the k-points): 71 s on 16 vCPUs (Intel Xeon)."]}}